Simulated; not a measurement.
{"formula": "Sr2Cd(BO3)2", "space_group": "C2/m", "property": "refractive index and optical absorption", "method": {"name": "r²SCAN by independent particles, moved to HSE06's gap, without excitons, local fields, phonons or spin–orbit coupling", "program": "dft", "known_error": "In our tests on 54 crystals with direct gaps over 1.2 eV, it missed the refractive index measured below the gap by 3% on average, while Abbe numbers were about a quarter too high, and absorption near the edge was often only half the measured."}, "notes": ["The remaining notes are on the crystal's structure and ground state.", "The gap in r²SCAN is typically 20 to 30% too narrow, by our tests."], "values": {"refractive_index_at_long_wavelengths": 1.75, "electronic_permittivity": 3.08, "refractive_index_at_589_nm": 1.77, "refractive_index_at_589_nm_by_polarisation": {"at 4° from c": 1.74, "along b": 1.78, "nearly perpendicular to the bc plane": 1.79}, "birefringence_at_long_wavelengths": 0.05, "birefringence_at_589_nm": 0.051, "abbe_number": 57, "onset_of_direct_absorption_at_1_per_μm_eV": 5.82, "onset_above_band_gap_eV": 0.87, "onset_of_direct_absorption_at_10_per_μm_eV": 6.88, "direct_absorption_at_589_nm_per_μm": 0, "efficiency_of_an_ideal_solar_cell_0.5_μm_thick_by_direct_absorption_percent": 0.0}, "structure": {"cell": {"a": 9.296, "b": 5.224, "c": 6.36, "beta": 118.34}, "sites": [["Sr", "4i", 0.2047, 0, 0.6886], ["Cd", "2a", 0, 0, 0], ["B", "4i", 0.4532, 0, 0.2495], ["O", "4i", 0.2867, 0, 0.151], ["O", "8j", 0.0412, 0.273, 0.2978]], "relaxed_in": "r²SCAN", "starting_structure": "a calculated one, made by putting other elements into a structure from the Materials Project or the Crystallography Open Database and relaxing it with the learned potential PET-OMat"}, "ground_state": {"method": "r²SCAN", "program": "dft", "energy_above_hull_meV_per_atom": 0, "magnetic_order": "none"}, "notes_on_the_results": {"notes": ["Every transition is moved up by 1.07 eV, which makes the least direct gap 5.00 eV, as in HSE06. The band gap in HSE06 is 4.95 eV, and without phonons nothing is absorbed between the two.", "The transition across r²SCAN's least direct gap, at Γ, is forbidden or nearly so: its Kane energy 2|p|²/m is under 0.01 eV. The first transition at that point whose mean Kane energy is 1 eV or more lies 0.81 eV higher.", "Direct absorption that is under 1 per μm, but can still matter in a thick piece, begins at the least direct gap of 5.00 eV.", "Some polarisation reaches 1 per μm at 5.63 eV, and at 6.68 eV all of them do, a spread of 1.05 eV. The first polarisation lies along b and the last at 8° from c, 90° apart.", "Up to 12 eV, the mean ε₂, smoothed by 0.1 eV, has a peak of 4.1 at 9.2 eV.", "The onsets share the error of HSE06's gap. In our tests on crystals other than halides to which it gave 4 to 6 eV, HSE06 missed 14 measured band gaps by 0.4 eV on average, nearly always too narrow, and 28 edges of absorption by as much, either way."]}, "run_times": {"this_property": ["HSE06 single point with band energies (11 atoms, 36 k-points, bands at 3 k-points): 8 s on 16 vCPUs (Intel Xeon).", "r²SCAN single point with independent-particle optics (11 atoms, 120 k-points, 60-point k-mesh for the optics, 82 bands, k·p interpolation between the k-points): 46 s on 4 vCPUs (Intel Xeon).", "r²SCAN single point with independent-particle optics (11 atoms, 120 k-points, 1 k-point for the optics, 29 empty bands): 16 s on 4 vCPUs (Intel Xeon).", "Together these used 6.3 vCPU-minutes."]}}